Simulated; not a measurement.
{"formula": "NdAlGe", "space_group": "I4_1md", "property": "formation and cohesive energy", "units": {"formation energy": "eV per atom"}, "notes": ["These energies are for 0 K, without zero-point motion, and without spin–orbit coupling unless their method names it.", "The starting structure is a calculated one from the Materials Project, with 6 atoms in the primitive cell.", "Our PAW files hold the 4f electrons of Nd in the core, as those of a trivalent ion, so its 4f moments and levels are left out unless a method treats that shell by name.", "A method without structure_from relaxed the crystal itself. Its time sums all of its runs on this crystal, with any search of magnetic orders. A method with structure_from starts from that ground state, whose runs its time leaves out, and so does one with relaxed_again_from, which then relaxes the crystal by its own method. Runs on elements and free atoms, which many crystals share, are mostly left out too. Machines differ, so like runs' times can differ severalfold. K-points are counted before symmetry."], "calculated": {"the local density approximation": [{"method": "LDA", "program": "our DFT code", "notes": ["Its PAW files were made for PBE, and in tests two programs' LDA formation energies typically differed by 0.01 eV per atom, and by 0.02 in oxides."], "values": {"formation energy": -0.737}, "vCPU_hours": 0.13, "longest_run": "Our DFT code, LDA relaxation (6 atoms, 400 k-points, 4 steps): 17 s on 4 vCPUs (AMD EPYC)"}], "GGAs": [{"method": "AM05", "program": "VASP 6.6.1", "values": {"formation energy": -0.705}}, {"method": "BLYP", "program": "our DFT code", "values": {"formation energy": -0.645}, "vCPU_hours": 0.15, "longest_run": "Our DFT code, BLYP relaxation (6 atoms, 400 k-points, 5 steps): 17 s on 4 vCPUs (AMD EPYC)"}, {"method": "PBE", "program": "our DFT code", "values": {"formation energy": -0.681}, "vCPU_hours": 0.21, "longest_run": "Our DFT code, PBE single point with band energies (6 atoms, 400 k-points, bands at 546 k-points): 27 s on 16 vCPUs (Intel Xeon)"}, {"method": "PBEsol", "program": "our DFT code", "values": {"formation energy": -0.719}, "vCPU_hours": 0.12, "longest_run": "Our DFT code, PBEsol relaxation (6 atoms, 147 k-points, 6 steps): 13 s on 4 vCPUs (AMD EPYC)"}, {"method": "revPBE", "program": "our DFT code", "values": {"formation energy": -0.663}, "vCPU_hours": 0.12, "longest_run": "Our DFT code, revPBE relaxation (6 atoms, 288 k-points, 3 steps): 14 s on 4 vCPUs (AMD EPYC)"}, {"method": "RPBE", "program": "our DFT code", "values": {"formation energy": -0.656}, "vCPU_hours": 0.12, "longest_run": "Our DFT code, RPBE single point with band energies (6 atoms, 400 k-points, bands at 172 k-points): 14 s on 4 vCPUs (AMD EPYC)"}], "GGAs with dispersion forces": [{"method": "BEEF-vdW", "program": "VASP 6.6.1", "values": {"formation energy": -0.655}}, {"method": "optB86b-vdW", "program": "VASP 6.6.1", "values": {"formation energy": -0.725}}, {"method": "optB88-vdW", "program": "VASP 6.6.1", "values": {"formation energy": -0.719}}, {"method": "PBE+D3", "program": "our DFT code", "values": {"formation energy": -0.714}, "vCPU_hours": 0.14, "longest_run": "Our DFT code, PBE+D3 relaxation (6 atoms, 400 k-points, 4 steps): 18 s on 4 vCPUs (AMD EPYC)"}, {"method": "rev-vdW-DF2", "program": "VASP 6.6.1", "values": {"formation energy": -0.718}}, {"method": "revPBE+D3", "program": "our DFT code", "values": {"formation energy": -0.717}, "vCPU_hours": 0.14, "longest_run": "Our DFT code, revPBE+D3 relaxation (6 atoms, 400 k-points, 4 steps): 18 s on 4 vCPUs (AMD EPYC)"}, {"method": "rVV10", "program": "VASP 6.6.1", "values": {"formation energy": -0.629}}, {"method": "vdW-DF-cx", "program": "VASP 6.6.1", "values": {"formation energy": -0.736}}, {"method": "vdW-DF2", "program": "VASP 6.6.1", "values": {"formation energy": -0.592}}, {"method": "vdW-DF3-opt2", "program": "VASP 6.6.1", "values": {"formation energy": -0.722}}], "meta-GGAs": [{"method": "LAK", "program": "VASP 6.6.1", "values": {"formation energy": -0.69}}, {"method": "MS2", "program": "VASP 6.6.1", "values": {"formation energy": -0.739}}, {"method": "revTPSS", "program": "VASP 6.6.1", "notes": ["In our tests this functional took one or more elements, which it isn't run on, to energies that seem too low by over 0.1 eV per atom. A compound could do the same."], "values": {"formation energy": -0.766}}, {"method": "r²SCAN", "program": "our DFT code", "values": {"formation energy": -0.779}, "vCPU_hours": 0.15, "longest_run": "Our DFT code, r²SCAN relaxation (6 atoms, 288 k-points, 4 steps): 16 s on 4 vCPUs (AMD EPYC)"}, {"method": "r²SCAN", "program": "VASP 6.6.1", "values": {"formation energy": -0.783}}, {"method": "r²SCAN+D3", "program": "our DFT code", "values": {"formation energy": -0.794}, "vCPU_hours": 0.15, "longest_run": "Our DFT code, r²SCAN+D3 single point (6 atoms, 800 k-points): 14 s on 4 vCPUs (AMD EPYC)"}, {"method": "r²SCAN+D4", "program": "our DFT code", "values": {"formation energy": -0.785}, "vCPU_hours": 0.18, "longest_run": "Our DFT code, r²SCAN+D4 relaxation (6 atoms, 288 k-points, 4 steps): 16 s on 4 vCPUs (AMD EPYC)"}, {"method": "r²SCAN+rVV10", "program": "our DFT code", "values": {"formation energy": -0.795}, "vCPU_hours": 0.24, "longest_run": "Our DFT code, r²SCAN+rVV10 single point with band energies (6 atoms, 400 k-points, bands at 172 k-points): 24 s on 16 vCPUs (Intel Xeon)"}, {"method": "SCAN", "program": "VASP 6.6.1", "values": {"formation energy": -0.769}}], "hybrid functionals": [{"method": "B3LYP", "program": "our DFT code", "values": {"formation energy": -0.762}, "vCPU_hours": 8.3, "longest_run": "Our DFT code, B3LYP relaxation (6 atoms, 147 k-points, 5 steps): 28 min on 16 vCPUs (Intel Xeon)"}, {"method": "HSE06", "program": "our DFT code", "values": {"formation energy": -0.799}, "vCPU_hours": 4.3, "longest_run": "Our DFT code, HSE06 relaxation (6 atoms, 147 k-points, 4 steps): 16 min on 16 vCPUs (AMD EPYC)"}, {"method": "HSE06+D3", "program": "our DFT code", "values": {"formation energy": -0.855}, "vCPU_hours": 1.8, "longest_run": "Our DFT code, HSE06+D3 relaxation (6 atoms, 147 k-points, 5 steps): 4.0 min on 16 vCPUs (AMD EPYC)"}, {"method": "HSEsol", "program": "our DFT code", "values": {"formation energy": -0.821}, "vCPU_hours": 3.0, "longest_run": "Our DFT code, HSEsol relaxation (6 atoms, 147 k-points, 5 steps): 8.9 min on 16 vCPUs (Intel Xeon)"}, {"method": "PBE0", "program": "our DFT code", "values": {"formation energy": -0.818}, "vCPU_hours": 2.1, "longest_run": "Our DFT code, PBE0 relaxation (6 atoms, 147 k-points, 4 steps): 4.2 min on 16 vCPUs (AMD EPYC)"}, {"method": "r²SCAN0", "program": "our DFT code", "values": {"formation energy": -0.871}, "vCPU_hours": 1.9, "longest_run": "Our DFT code, r²SCAN0 relaxation (6 atoms, 147 k-points, 4 steps): 3.6 min on 16 vCPUs (AMD EPYC)"}, {"method": "r²SCANh", "program": "our DFT code", "values": {"formation energy": -0.817}, "vCPU_hours": 1.4, "longest_run": "Our DFT code, r²SCANh relaxation (6 atoms, 147 k-points, 4 steps): 2.1 min on 16 vCPUs (AMD EPYC)"}]}, "without_a_value": [{"methods": ["OFR2 in VASP"], "why": "Our set-up doesn't run it."}]}